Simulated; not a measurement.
{"formula": "Cs2NaFeCl6", "space_group": "Fm-3m", "property": "relaxed structure and ground state", "method": {"name": "BEEF-vdW", "program": "VASP 6.6.1", "in_general": "The crystal is relaxed with density functional theory in VASP, a plane-wave PAW code, using BEEF-vdW, a nonlocal van der Waals functional that was trained on molecules, solids and surfaces, with spin. DFT starts from a learned potential's guess (PET-MAD or PET-OMat) where that lies near the starting structure, and from the starting structure too where the guess goes far. A few collinear magnetic orders are tried wherever a moment survives, and the relaxation keeps the starting symmetry unless such an order lowers it. All this is at 0 K, for perfectly ordered crystals, without zero-point energy, spin–orbit coupling or a Hubbard U. VASP gives the energies, forces and stresses, and our own optimiser moves the atoms and the cell, with the stress corrected for the finite cutoff."}, "caution": "Some of these results are doubtful; see the notes after them.", "values": {"volume_Å3_per_atom": 29.95, "density_g_per_cm3": 3.09, "formation_energy_eV_per_atom": -1.684, "band_gap_eV": 1.02, "least_direct_gap_eV": 1.19, "magnetic_order": "ferromagnetic", "net_spin_moment_μB_per_formula_unit": 5.0, "largest_atomic_spin_moment_μB": 3.9}, "structure": {"cell": {"a": 10.621}, "sites": [["Cs", "8c", 0.25, 0.25, 0.25], ["Na", "4a", 0, 0, 0], ["Fe", "4b", 0.5, 0.5, 0.5], ["Cl", "24e", 0.2698, 0, 0]], "relaxed_in": "BEEF-vdW", "starting_structure": "a measured one from the Crystallography Open Database", "before_relaxation": {"space_group": "Fm-3m", "cell": {"a": 10.34}, "sites": [["Cs", "8c", 0.25, 0.25, 0.25], ["Na", "4a", 0, 0, 0], ["Fe", "4b", 0.5, 0.5, 0.5], ["Cl", "24e", 0.2696, 0, 0]]}}, "measured": ["Measured at 300 K: a = 10.340 Å (Wei et al., Journal of Materials Chemistry C, 2017; COD 7236989). The relaxed volume is 8.4% larger. In the measured cell, the relaxed fractional coordinates put every atom within 0.01 Å of its measured place."], "notes_on_the_results": {"notes": ["Relaxed Cs₂NaFeCl₆: space group Fm-3m, 10 atoms in the primitive cell, 29.95 Å³ per atom, 3.09 g/cm³", "Neighbours: Cs has 12 Cl at 3.76 Å [CsCl₁₂ cuboctahedron]. Na has 6 Cl at 2.87 Å [NaCl₆ octahedron]. Fe has 6 Cl at 2.45 Å [FeCl₆ octahedron]. Cl has 1 Fe at 2.45 Å, 1 Na at 2.87 Å and 4 Cs at 3.76 Å.", "Formation energy: −1.684 eV per atom, from bcc Cs (space group Im-3m), bcc Na (space group Im-3m), ferromagnetic bcc Fe (space group Im-3m) and Cl₂ molecules.", "Magnetism: undecided, since the lowest states are too close to rank with confidence. One has opposed spins and no net moment, and the results here are for another, which is ferromagnetic, with a net moment of 5.00 μB per formula unit (μ₀M = 0.195 T). The moments within atomic spheres, whose radii are about 0.4 of each atom's shortest bond and so grow with it, are Fe 3.90, Cl 0.12 μB.", "No state is clearly lower than this one, of those found from four collinear starts. On the structure relaxed from parallel spins, rougher runs with fewer k-points give the states these energies in meV per Fe, by the share of Fe–Fe pairs that are opposed: half at 7.51 Å, −5.6; 2/3 at 7.51 Å, −5.1; parallel, 0; no moments, +1743. With the full k-points, and relaxed only where that promised a gain, the best other state lies 5.1 meV per Fe lower. That is within these runs' error, and here parallel spins are shown. The gap depends on the order: in BEEF-vdW and on the same k-points, the other state, with opposed spins and no net moment, has a gap that is 0.08 eV wider. In the list, the state at +1743 is a metal.", "Band gap (BEEF-vdW): 1.02 eV, from the top of the valence bands at Γ in the majority spin to the bottom of the conduction bands at X in the other. The least direct gap within one spin is 1.19 eV, at X."]}, "run_times": {"this_calculation": ["VASP, BEEF-vdW single point, 5 runs (10 atoms): from 37 s (32 k-points, spin-polarised, light settings) to 1.7 min (4×4×4 k-mesh, spin-polarised) on 16 vCPUs, summing to 4.5 min.", "VASP, BEEF-vdW single point, 3 runs (20 atoms, spin-polarised): from 65 s (8 k-points, light settings) to 4.2 min (32 k-points) on 32 vCPUs (AMD EPYC), summing to 6.4 min.", "The learned potential PET-OMat, finite-difference Hessian to precondition DFT's relaxation (10 atoms): 12 s on 4 vCPUs (AMD EPYC).", "VASP, BEEF-vdW relaxation (10 atoms, 3×3×3 k-mesh, spin-polarised, 3 steps): 3.4 min on 16 vCPUs (AMD EPYC).", "VASP, BEEF-vdW single point with band energies (10 atoms, 4×4×4 k-mesh, bands at 25 k-points, spin-polarised): 2.8 min on 16 vCPUs (AMD EPYC).", "Together these used 6.3 vCPU-hours."]}}